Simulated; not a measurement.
{"property": "core-level binding energies and their shifts (XPS)", "surface": "bare Ge(100), with buckled dimers (p(2×2))", "species": "O3 (ozone), after a reaction on the surface. It is split into O (bonded to the surface's Ge) and O2 (bonded to the surface's Ge). Within the adsorbate 1 O–O bond opened. Within the slab 1 Ge–Ge bond opened.", "structure_from": "r²SCAN+rVV10 in our DFT code relaxed it, after a search with a learned potential. That search was for the whole adsorbate and met this product on the way, so other products may lie lower, and the barrier to it wasn't calculated. In that functional it lies at -6.45 eV from the clean slab and the free adsorbate.", "series": ["Core levels of the products of the adsorption of oxidants on bare Ge(100), with buckled dimers (p(2×2)), changing the oxidant", "Core levels of the products of the adsorption of O3 on the bare (100) faces of group IV, changing the crystal", "Core levels of the products of the adsorption of O3 on Ge(100), changing how the surface is ended"], "slab": "The slab was cut from the bulk crystal, with 7 atomic layers and an H-capped back. The lowest 2 layers and their H are held. Here its cell has 56 Ge, 16 H and 3 O in all, on 1.28 nm², which makes 0.78 of the added species per nm². The p(2×2) buckling stands in for the real face's closely related c(4×2).", "definition": "A binding energy is the energy that takes one electron out of that atom's core shell, with the other electrons relaxed and the nuclei held, as in the main line of an X-ray photoelectron spectrum (XPS). It counts from the clean face's vacuum level, with the substrate's own lines held where they are on the clean face, as spectra are aligned in practice. A measured spectrum counts from the sample's Fermi level, and so lies several eV lower, so it's the distances between the lines here, the substrate's included, that compare with one. A shift is this line less the other, so that a positive one is a higher binding energy. Its initial-state part is the change in the depth of the shell's Kohn–Sham level without a hole, and its final-state part is the rest, which is negative where the hole is better screened. Satellites, multiplets and vibrations are left out.", "method": "Plane-wave PAW DFT in VASP 6.6.1, in r²SCAN, HSE06 and PBEsol, all on that one structure, with a cutoff of 450 eV, real-space projectors, Gaussian smearing of 0.05 eV, a shifted 2×2 mesh, and the Coulomb kernel cut off across the vacuum. The PAW files are Ge_d, H and O. Each energy is the difference of two self-consistent total energies, with and without the hole (ΔSCF). The hole is spherical and has no spin, and the rest of the core is frozen. The runs have no spin. The electron leaves the slab. Our own classical correction turns the thin slab, with a hole in every cell, into a thick solid with one hole. It treats the hole as a charge in a layered dielectric (after Komsa and Pasquarello, Phys. Rev. Lett. 110, 095505, 2013), whose permittivity is the slab's own answer to a field in r²SCAN. With a hole the bands' fillings are held, with few or no empty bands, so VASP's warnings of too few bands and of their order are expected. The energy is minimised until a step gains under 3 meV, or for at most 16 steps (twice, if those still gain over 30), in PBEsol from the ground state's orbitals, and then in each other functional from the last one's. That aims at the state which grows out of the ground state, though where the hole pulls an empty level down, electrons can drift into it. Ge's 3d shell is in the valence, so a hole in its 3p shell stands in for one in 3d. HSE06 took one point of that mesh, plus r²SCAN's change from there to the whole mesh. Charges are Bader's, from critic2, and count the hole's own. They're only a rough guide to a shift, since a hole makes its atom's basin swell, and the border between two atoms of one element moves easily. So a species' gain of Bader electrons overstates what the hole draws from the slab, most of all where its atom is bonded to the surface. A bond here is a distance within about 0.4 Å of the sum of two covalent radii.", "scale": "The calculation gives only differences, so each functional is made to match one measured line of each element, which no shift depends on: O 1s at 539.9 eV in H2O gas (as given by Ozaki et al., 2016); Ge 3d5/2 at 36.85 eV in GeH4 gas (our estimate from the unresolved doublet's 36.9 eV in Perry and Jolly, 1973, on a later calibration).", "known_errors": "Our lab check was on bare and ended faces of Si, Ge, diamond and SiC, small organic molecules on Si and Ge, and bare III–V faces. r²SCAN missed 31 measured shifts between two lines of one element in one sample by 0.12 eV on average, or 25% of their mean size (HSE06 by 0.12 eV and PBEsol by 0.14 eV), and by 0.6 at most, and had the right sign in 24 of the 25 of 0.2 eV or more. It missed 6 distances between lines of unlike elements by 0.17 eV on average, or 0.06% (HSE06 by 0.16 eV and PBEsol by 0.24 eV), and by 0.3 at most. In a change of those from one species or surface to another it missed by 0.23 eV, or 25% of the changes' mean size. That met our own marks. On the molecules by which we chose the PAW files, r²SCAN's shifts differed on average from those of all-electron PySCF, whose whole core relaxes, by 0.03 eV for O (2%; 8 molecules; 0.05 eV in the final-state part alone) and 0.04 eV for Ge (1%; 5 molecules; 0.10 eV in the final-state part alone). In tests on a few insulators and semiconductors, a line moved by 0.03 eV on average and 0.16 at most with the holes twice as far apart, at the same coverage (21 holes, in PBEsol); by 0.03 eV on average and 0.10 at most with a thicker slab (9 holes, in PBEsol); by 0.01 eV on average and 0.08 at most with a finer k-mesh (15 holes, in PBEsol); by 0.03 eV on average and 0.13 at most with a cutoff of 600 eV and exact projectors (9 holes, in r²SCAN). No shift of a surface species from a free molecule was checked against measurements, and such a one also has the error of the face's vacuum level. The lines are for this coverage, and include the field of the species in the other cells. In three PBEsol tests outside metals, a quarter of the coverage moved a line by 0.14 to 0.37 eV, or 14 to 27% of the species' change to the vacuum level. A line also depends on its structure: bonds 0.02 Å shorter moved one molecule's Hf 4f by 0.22 eV.", "substrate": {"about": "Its own lines are of a hole on one atom near the clean slab's middle, which is only 4 Å under its outermost atoms, moved by their initial-state shifts to the mean of that element's atoms there.", "binding_energy_eV": {"Ge 3d5/2": {"r²SCAN": 33.8, "HSE06": 33.82, "PBEsol": 33.82}}, "standard_deviation_of_those_atoms'_levels_in_r²SCAN_eV": {"Ge": 0.07}, "electronic_permittivity_in_the_slab's_middle_in_r²SCAN": 15.2, "change_of_the_vacuum_level_from_the_clean_face's_in_r²SCAN_eV": 0.33}, "lines": [{"line": "O 1s", "atom": "O1", "which_is": "O, bonded to 3 Ge of the surface", "atoms_like_it_with_itself": 1, "bond_lengths_ang": {"surface Ge": [1.88, 1.9, 1.95]}, "height_over_the_clean_face's_outermost_heavy_atom_ang": -2.0, "binding_energy_eV": {"r²SCAN": 535.75, "HSE06": 535.68, "PBEsol": 535.79}, "shifts": [{"from": "free O3's O bonded to O", "eV": {"r²SCAN": -5.99, "HSE06": -6.08, "PBEsol": -5.98}, "initial-state_part_in_r²SCAN_eV": -2.13, "final-state_part_in_r²SCAN_eV": -3.86}], "in_r²SCAN": {"bader_charge_without_and_with_the_hole_e": [-1.28, -0.83], "species'_gain_of_bader_electrons_with_the_hole": 0.5, "correction_for_the_hole's_images_already_included_eV": 2.1}}, {"line": "O 1s", "atom": "O2", "which_is": "O in O2, bonded to O, and to Ge of the surface", "atoms_like_it_with_itself": 2, "bond_lengths_ang": {"O": [1.47], "surface Ge": [1.83]}, "height_over_the_clean_face's_outermost_heavy_atom_ang": -0.1, "doubt": "Its energy was slow to settle, probably as electrons drifted into a level that the hole pulls down. So every functional's value may include some or all of that transfer, and a measured line may be split, or lie higher. ", "binding_energy_eV": {"r²SCAN": 536.1, "HSE06": 536.11, "PBEsol": 536.18}, "shifts": [{"from": "free O3's O bonded to O", "eV": {"r²SCAN": -5.65, "HSE06": -5.64, "PBEsol": -5.59}, "initial-state_part_in_r²SCAN_eV": -1.96, "final-state_part_in_r²SCAN_eV": -3.69}], "in_r²SCAN": {"bader_charge_without_and_with_the_hole_e": [-0.64, -0.41], "species'_gain_of_bader_electrons_with_the_hole": 0.59, "correction_for_the_hole's_images_already_included_eV": 2.16}}, {"line": "Ge 3d5/2", "atom": "Ge3", "which_is": "surface Ge bonded to 2 Ge, and to 2 O of the species", "atoms_like_it_with_itself": 2, "bond_lengths_ang": {"Ge": [2.47, 2.53], "species O": [1.83, 1.95]}, "height_over_the_clean_face's_outermost_heavy_atom_ang": -0.6, "binding_energy_eV": {"r²SCAN": 34.6, "HSE06": 34.68, "PBEsol": 34.55}, "shifts": [{"from": "the substrate's own line", "eV": {"r²SCAN": 0.8, "HSE06": 0.85, "PBEsol": 0.72}, "initial-state_part_in_r²SCAN_eV": 0.37, "final-state_part_in_r²SCAN_eV": 0.43}], "in_r²SCAN": {"bader_charge_without_and_with_the_hole_e": [0.94, 0.91], "range_of_the_like_atoms'_initial-state_shifts_from_this_one_eV": [0.0, 0.07], "correction_for_the_hole's_images_already_included_eV": 2.13}}, {"line": "Ge 3d5/2", "atom": "Ge4", "which_is": "surface Ge bonded to 3 Ge, and to O of the species", "atoms_like_it_with_itself": 1, "bond_lengths_ang": {"Ge": [2.43, 2.47, 2.5], "species O": [1.9]}, "height_over_the_clean_face's_outermost_heavy_atom_ang": -3.2, "binding_energy_eV": {"r²SCAN": 34.4, "HSE06": 34.47, "PBEsol": 34.36}, "shifts": [{"from": "the substrate's own line", "eV": {"r²SCAN": 0.6, "HSE06": 0.64, "PBEsol": 0.54}, "initial-state_part_in_r²SCAN_eV": 0.47, "final-state_part_in_r²SCAN_eV": 0.13}], "in_r²SCAN": {"bader_charge_without_and_with_the_hole_e": [0.46, 0.25], "correction_for_the_hole's_images_already_included_eV": 2.05}}], "agreement_of_the_functionals": {"shifts_whose_sign_they_agree_on": 4, "shifts_whose_sign_they_disagree_on": 0, "their_mean_span": "0.10 eV, or 3% of the shifts' mean size"}, "clean_face's_top_atoms'_binding_energies_in_r²SCAN_eV": ["Ge bonded to 3 Ge, 0.0 Å deep: 33.29", "Ge bonded to 4 Ge, 1.6 Å deep: 33.65", "Ge bonded to 3 Ge, 0.8 Å deep: 33.86"], "structure": {"about": "In Å, with z along the outward normal. The atoms with lines are numbered, and the rest of the species and the slab's nearest atoms follow.", "cell_ang": [[11.313, 0.0, 0.0], [0.0, 11.313, 0.0], [0.0, 0.0, 21.0]], "atoms": ["O1 0.00 0.00 0.00", "O2 1.44 -1.29 1.84", "Ge3 0.73 1.17 1.38", "Ge4 -1.37 0.54 -1.19", "O 0.80 -0.19 2.58", "Ge 0.12 -1.76 0.66", "Ge 0.11 1.79 -2.66", "Ge 2.88 1.83 0.35", "Ge -2.66 1.83 0.47", "Ge -2.63 -1.16 -2.52", "Ge -1.00 2.88 2.07", "Ge -3.42 -0.43 1.05", "Ge 1.56 -2.75 -1.07", "Ge 1.55 3.13 -1.24", "Ge 0.06 4.38 0.33", "Ge -1.94 -2.21 1.97", "Ge 3.13 -4.00 0.34"]}, "run_times": ["the ground state of a slab in VASP, in PBEsol and then r²SCAN, with its answer to a field (75 atoms): 1,164 s on 16 vCPUs (AMD EPYC).", "the ground state of a slab in VASP, in PBEsol and then r²SCAN and then HSE06 (75 atoms): 2,350 s on 16 vCPUs (Intel Xeon).", "a core hole of a slab in VASP, in PBEsol and then r²SCAN, 4 runs (75 atoms): 462 to 1,185 s each on 16 vCPUs (AMD EPYC).", "a core hole of a slab in VASP, in PBEsol and then r²SCAN and then HSE06, 4 runs (75 atoms): 1,080 to 2,245 s each on 16 vCPUs (AMD EPYC, Intel Xeon)."]}